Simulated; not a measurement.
{"property": "capture of carriers at a defect's level", "host": "α-Al₂O₃", "formula": "Al2O3", "space_group": "R-3c", "defect": "Cl on a site of O next to Ge on a site of Al", "symbol": "Cl_O–Ge_Al", "level": "(0/-1)", "series": ["Capture at the levels of Cl_O–Ge_Al in α-Al₂O₃", "Capture at the (0/-1) level of Cl_O in α-Al₂O₃, alone and with a neighbouring defect", "Capture at the (0/-1) level of Ge_Al in α-Al₂O₃, alone and with a neighbouring defect"], "method": "Every value is calculated by DFT, and not measured, in our plane-wave PAW DFT code. Each is under its method's name: the screened hybrid HSE06; DD-r²SCAN, which is r²SCAN with a share of 1/ε∞ = 0.322 of unscreened exact exchange; the middle-range hybrid HISS; or plain r²SCAN, whose gap is too narrow. The cell has 190 sites, on r²SCAN's lattice, with one mean-value k-point and smooth cutoffs centred on 510 eV (HSE06 and HISS) and 540 eV (DD-r²SCAN and r²SCAN). Each charge's start came from a search of many sites, shapes and spins in r²SCAN and HSE06, on an earlier build. HSE06 relaxed those starts. To find two states that a downhill path joins, one charge's structure is then given the other charge and relaxed. Each method relaxed both states at those spins, and followed each along the line through the minima, with closed shells kept unpolarised. Lower electronic states were searched for at both minima's structures, and not at the other points. The points take a looser SCF tolerance than the default, which moved a test's energy by under 0.2 meV. Where the carrier leaves its orbital on the defect, the difference of the two curves is extended as a straight line. Levels have Kumagai and Oba's correction (Phys. Rev. B 89, 195205), and count from that method's own band edges. The ions beyond the cell are added, as a second vibration that a point charge displaces, to the relaxation energies, Huang–Rhys factors, light, barriers and cross-sections. Cross-sections follow Alkauskas, Yan and Van de Walle (Phys. Rev. B 90, 075202), on each method's anharmonic curves. All take HSE06's electron–phonon coupling with the bands within 26 meV of the edge, uncorrected for the cell's charge, and a point charge's Sommerfeld factor at HSE06's harmonic mean mass. That analysis is by our own code. There is no spin–orbit coupling, dispersion term, vibrational entropy or narrowing of the gap by vibrations.", "lab_check": {"result": "This kind missed most of the marks that were set before it was compared with measurements. Only its levels passed. The figures are HSE06's, mostly for Si, Ge and GaN, and no gate oxide or silicon nitride was checked.", "levels": "Passed in HSE06 and DD-r²SCAN, and missed in the other two. 55 of 57 were found, and missed by 0.13 eV on average (10% of the gap), and by up to 0.67. DD-r²SCAN's missed by 0.13, HISS's by 0.18 and r²SCAN's by 0.28. Differences within a host missed by 0.14 eV, which is 90% of their mean size, though those over 0.2 eV had the right sign in 93% of pairs. The only three in oxides (Ga₂O₃ and ZnO) were all about 0.4 eV too shallow (34 to 71% of their depth). HSE06's gaps of GaN and AlN are 8% too narrow, and the other hybrids' 5 to 16% too wide. Oxides' gaps may be further off.", "relaxation_energies": "Missed. 20 were too large by 0.17 eV on average (53% of the measured mean), as an offset and not a factor, and the other hybrids' were larger still. In GaN about 0.07 eV of that comes from how the measured ones are defined. Changes within a host were good to 28%, and those over 0.1 eV had the right sign in 96% of pairs. Ten phonon energies were 37% too low, largely as they leave out the ions beyond the cell.", "light": "Missed. All 16 energies were too low, by 0.45 eV on average (17%; DD-r²SCAN's missed by 12% and HISS's by 11%) and by up to 1.3 in ZnO, though changes over 0.2 eV within a host all had the right sign. Ten widths in GaN were within 11% on average, but their order was unreliable.", "cross_sections": "Missed badly. 30 of 44 got a value. The 16 that release under three times their relaxation energy were off by a median factor of 10, and by up to 10⁵. The other 14 were off by a median factor of about 6,000, and by up to 10¹⁰ or more, nearly all too low, as were all 7 at attractive centres.", "barriers": "Missed. The cross-sections' own had a value for only 11, which missed by 0.02 eV on average, or as much as their size. Of the 16 classical barriers on the curves, 8 were under 0.1 eV, and the rest were 0.12 to 2.3 eV. So a high barrier or a small cross-section here doesn't show that the real capture is slow."}, "known_error": "A random sample, of 69 levels of 25 defects, was repeated in HSE06 in a cell about twice as large, at one k-point. In gaps over 2 eV the levels moved by 0.3% of the gap on average, the relaxation energies by 1.5% of their mean and the barriers by 5% of theirs. In narrower gaps those were 1.3%, 7% and 27%, the last mostly in a few cases. Cross-sections typically moved under twofold, but at worst by over 10⁵ (in Ge). By the later, fuller set of those repeats, about one in nine distances between the minima, and one in seven Huang–Rhys factors, moved by 10% or more. Searching 26 crossings in all coordinates changed their barriers by about 20% of their mean, and lowered 5 by over 0.1 eV. In a small cell, VASP's HSE06 repeated 172 sums of the two relaxation energies to 0.3% of their mean in the wider gaps, and to 0.5% in the narrower. In one more it ended in another electronic state, and was 55% higher. A barrier that rests on an extended curve is rough. Searching 61 defects again, with three times the random moves, found a lower state at 7 of their 183 stable charges (4%).", "definitions": "Q is the mass-weighted distance along the straight line from the higher charge's minimum (x = 0) to the lower's (x = 1). A charge's relaxation energy is its energy at the other's structure above its own minimum. Its phonon energy is from the cell's curvature along Q about that minimum, and its Huang–Rhys factor counts the phonons in its relaxation. A barrier on the curves is the least classical energy at which the two states meet, with the carrier at its band's edge. Tunnelling or a crossing off the line can make a real activation energy far lower, and a repulsive centre's field adds to it. Marcus's is (released − λ)²/4λ, for the mean relaxation energy λ, where the two are within twofold. A capture is inverted if it releases more than the final charge's relaxation energy. Light's energies are vertical ones, between the level and that band's edge. They're given where they lie in the gap and both charges keep the carrier on the defect, and don't show that it glows. A width is at half height, for a Gaussian. It takes one vibration along the line for all those in the cell, and so is narrower than they would give wherever soft and stiff ones both take part. A cross-section is for direct capture by many phonons alone, into one final structure, and is the coefficient over √(3kT/m), with the density-of-states mass. It leaves out capture through excited or hydrogen-like states, other vibrations, Auger capture and light, so a real one can be far larger. The carrier is taken to be in its band, though many oxides trap holes by themselves. A host's atom between the sites, with an empty site beside it, has sometimes just swung aside by about 1 Å, with its bonds whole. A small v is a vacancy.", "band_gap_eV": {"HSE06": 8.11, "DD-r²SCAN": 10.15, "HISS": 9.45, "r²SCAN": 7.15}, "level_above_valence_band_eV": {"HSE06": 6.99, "DD-r²SCAN": 7.97, "HISS": 7.64, "r²SCAN": 6.16}, "distance_between_the_minima_u½Å": {"HSE06": 3.91, "DD-r²SCAN": 3.99, "HISS": 3.87, "r²SCAN": 3.97}, "longest_move_of_an_atom_Å": {"HSE06": 0.41, "DD-r²SCAN": 0.42, "HISS": 0.4, "r²SCAN": 0.41}, "part_of_each_relaxation_energy_from_ions_beyond_the_cell_eV": 0.39, "states": [{"charge": 0, "net_spin_μB": 0, "structure_in_HSE06": "One Cl lies on a 4-fold site of O, with 3 Al at 2.13 to 2.24 Å, 1 Ge at 2.47 Å and 5 O at 2.70 to 2.74 Å. One Ge lies 0.49 Å from a 6-fold site of Al, with 5 O at 1.94 to 2.42 Å and 1 Cl at 2.47 Å. Those two atoms are 2.47 Å apart.", "relaxation_energy_eV": {"HSE06": 1.44, "DD-r²SCAN": 1.5, "HISS": 1.5, "r²SCAN": 1.43}, "phonon_energy_meV": {"HSE06": 26, "DD-r²SCAN": 26, "HISS": 27, "r²SCAN": 26}, "Huang_Rhys_factor": {"HSE06": 43.0, "DD-r²SCAN": 46.0, "HISS": 45.0, "r²SCAN": 43.0}}, {"charge": -1, "net_spin_μB": 1, "structure_in_HSE06": "One Cl lies on a 4-fold site of O, with 3 Al at 2.12 to 2.22 Å, 1 Ge at 2.65 Å and 4 O at 2.69 to 2.74 Å. One Ge lies 0.89 Å from a 6-fold site of Al, with 3 O at 2.01 to 2.09 Å and 1 Cl at 2.65 Å. Those two atoms are 2.65 Å apart.", "relaxation_is_a_rough_one_from_an_extended_curve_in": "r²SCAN", "relaxation_energy_eV": {"HSE06": 1.56, "DD-r²SCAN": 1.73, "HISS": 1.7, "r²SCAN": 1.54}, "phonon_energy_meV": {"HSE06": 26, "DD-r²SCAN": 26, "HISS": 27, "r²SCAN": 25}, "Huang_Rhys_factor": {"HSE06": 49.0, "DD-r²SCAN": 55.0, "HISS": 53.0, "r²SCAN": 49.0}}], "electron_capture": {"reaction": "Cl_O–Ge_Al(0) + e⁻ → Cl_O–Ge_Al(-1)", "centre": "neutral", "energy_released_eV": {"HSE06": 1.12, "DD-r²SCAN": 2.18, "HISS": 1.81, "r²SCAN": 0.99}, "barrier_rests_on_an_extended_curve_in": "DD-r²SCAN, HISS and r²SCAN", "barrier_on_the_curves_eV": {"HSE06": 0.03, "DD-r²SCAN": 0.03, "HISS": 0.0, "r²SCAN": 0.05}, "Marcus's_barrier_eV": {"HSE06": 0.02, "DD-r²SCAN": 0.05, "HISS": 0.01, "r²SCAN": 0.04}, "emitted_light_eV": {"DD-r²SCAN": 0.45, "HISS": 0.11}, "absorbed_light_that_frees_the_carrier_eV": {"HSE06": 2.57, "DD-r²SCAN": 3.69, "HISS": 3.31, "r²SCAN": 2.42}, "doubts_on_the_cross_section": "With the coupling at Cl_O–Ge_Al(0) instead, HSE06 gives 4.9e-15 cm².", "direct_multiphonon_cross_section_at_300_K_cm²": {"HSE06": 4e-16, "DD-r²SCAN": 6.1e-16, "HISS": 1.1e-15, "r²SCAN": 2.2e-16}, "its_range_among_the_hybrids_in_decades": 0.4, "in_HSE06": {"coupling_eV_per_u½Å": 0.009, "coupling_taken_at": "Cl_O–Ge_Al(-1)", "Sommerfeld_factor_at_300_K": 1.0, "coefficient_at_300_K_cm³_per_s": 7.6e-09, "cross_section_cm²": {"150 K": 5e-16, "450 K": 3.5e-16}, "its_activation_energy_near_300_K_eV": -0.01}}, "hole_capture": {"reaction": "Cl_O–Ge_Al(-1) + h⁺ → Cl_O–Ge_Al(0)", "centre": "attractive", "energy_released_eV": {"HSE06": 6.99, "DD-r²SCAN": 7.97, "HISS": 7.64, "r²SCAN": 6.16}, "barrier_on_the_curves_eV": {"HSE06": "over 2.5", "DD-r²SCAN": "over 2.5", "HISS": "over 2.5", "r²SCAN": "over 2.5"}, "Marcus's_barrier_eV": {"HSE06": "over 2.5", "DD-r²SCAN": "over 2.5", "HISS": "over 2.5", "r²SCAN": "over 2.5"}, "emitted_light_eV": {"HSE06": 5.55, "DD-r²SCAN": 6.46, "HISS": 6.14, "r²SCAN": 4.73}, "its_width_at_0_K_eV": {"HSE06": 0.59, "DD-r²SCAN": 0.59, "HISS": 0.6, "r²SCAN": 0.58}, "absorbed_light_that_frees_the_carrier_eV": {"DD-r²SCAN": 9.7, "HISS": 9.34}, "doubts_on_the_cross_section": "In HSE06 the capture releases over three times its relaxation energy, where one vibration gives far too little, and other routes usually take over. An attractive centre often captures much faster through its hydrogen-like states.", "direct_multiphonon_cross_section_at_300_K_cm²": {"HSE06": "under 1e-24", "DD-r²SCAN": "under 1e-24", "HISS": "under 1e-24", "r²SCAN": "under 1e-24"}, "in_HSE06": {"coupling_eV_per_u½Å": 0.031, "coupling_taken_at": "Cl_O–Ge_Al(0)", "Sommerfeld_factor_at_300_K": 15.0}}, "agreement_between_methods": {"the_level_lies": {"in the gap's upper half": "HSE06, DD-r²SCAN, HISS and r²SCAN"}, "the_lower_barrier_on_the_curves_is": {"the electron's": "HSE06, DD-r²SCAN, HISS and r²SCAN"}, "the_electron's_capture_is": {"not inverted": "HSE06 and r²SCAN", "inverted": "DD-r²SCAN and HISS"}, "the_hole's_capture_is": {"inverted": "HSE06, DD-r²SCAN, HISS and r²SCAN"}, "range_of_λ_among_the_hybrids_as_percent_of_its_mean": 7}, "atoms_in_HSE06": {"orbital_that_takes_the_carrier": "By Löwdin's projections at x = 0.5 and one k-point, which can make like atoms differ, it has 68% on Ge1 (mostly p), and 1% on the half of the atoms that is furthest from the defect.", "bonds_and_near_distances_that_change_most_Å_from_0_to_-1": ["Cl1–Ge1 2.467 → 2.645", "O5–Al7 2.036 → 1.942", "Al4–O6 2.022 → 2.113", "Al6–O8 1.973 → 2.063", "O9–Al6 1.967 → 2.056", "Al5–O7 2.040 → 2.128"], "columns": "atom | place at x = 0, in Å from the defect's middle | move to x = 1, in Å | moments at x = 0 and 1, in μB | Bader charges likewise", "nearest_atoms": ["Cl1 | 0.86 -0.01 0.89 | -0.06 -0.04 -0.06 | 0.00 0.07 | -0.89 -0.92", "Ge1 | -0.86 0.01 -0.89 | 0.07 0.00 -0.40 | 0.00 0.49 | 1.43 0.81", "O1 | -2.76 0.07 -1.27 | -0.03 0.00 0.00 | 0.00 0.03 | -1.65 -1.67", "O2 | 0.13 -1.76 -1.27 | 0.03 -0.04 0.01 | 0.00 0.01 | -1.65 -1.66", "Al1 | 1.79 -1.62 1.92 | -0.02 0.03 0.00 | 0.00 0.01 | 2.57 2.57", "O3 | 0.43 1.67 -1.34 | 0.01 0.03 0.00 | 0.00 0.01 | -1.67 -1.67", "Al2 | 1.84 1.63 -0.11 | -0.02 -0.02 0.02 | 0.00 0.01 | 2.58 2.57", "Al3 | -0.89 -0.04 2.29 | -0.02 0.01 -0.03 | 0.00 0.01 | 2.58 2.58", "O4 | -1.56 1.27 1.03 | -0.02 0.03 0.09 | 0.00 0.03 | -1.67 -1.70", "Al4 | -3.15 1.35 0.12 | 0.08 -0.04 0.01 | 0.00 0.01 | 2.59 2.59", "O5 | -1.46 1.45 -3.37 | -0.06 0.10 -0.07 | 0.00 0.04 | -1.72 -1.74", "Al5 | -0.73 -2.76 0.11 | -0.02 0.06 0.03 | 0.00 0.01 | 2.59 2.59", "Al6 | -0.75 -0.03 -4.25 | -0.01 0.00 0.14 | 0.00 0.07 | 2.59 2.57", "O6 | -4.66 1.41 -1.23 | -0.01 0.01 -0.01 | 0.00 0.00 | -1.72 -1.72", "O7 | -0.02 -4.12 -1.23 | 0.00 -0.02 -0.01 | 0.00 0.00 | -1.72 -1.72", "Al7 | -0.71 2.73 -4.76 | -0.01 0.00 -0.01 | 0.00 0.00 | 2.59 2.59", "O8 | -0.01 1.23 -5.58 | 0.01 0.00 0.01 | 0.00 0.00 | -1.73 -1.72", "O9 | -0.01 -1.29 -5.57 | 0.00 -0.01 0.02 | 0.00 0.00 | -1.73 -1.72"]}, "curves_in_HSE06": {"columns": "x | Q in u½Å | the cell's energy in eV above its own minimum, of Cl_O–Ge_Al(0) | of Cl_O–Ge_Al(-1). Brackets mark a point that the curve leaves out, as one charge's electrons are changing their state there or before it, and a dash one that wasn't obtained.", "points": ["-1.26 | -4.93 | 2.642 | –", "-0.96 | -3.76 | 1.429 | –", "-0.66 | -2.57 | 0.624 | –", "-0.34 | -1.35 | 0.161 | (1.775)", "0.00 | 0.00 | 0.000 | 1.169", "0.25 | 0.98 | 0.075 | 0.664", "0.50 | 1.96 | 0.287 | 0.295", "0.75 | 2.94 | 0.615 | 0.074", "1.00 | 3.91 | 1.047 | 0.000", "1.35 | 5.27 | 1.819 | 0.150", "1.68 | 6.58 | 2.819 | 0.634", "1.98 | 7.75 | 4.031 | 1.449", "2.26 | 8.84 | 5.569 | 2.663"]}, "host_crystal": {"primitive_cell_Å": ["-4.7596 0.0000 0.0000", "2.3798 -4.1219 0.0000", "-2.3798 1.3740 4.3321"], "supercell_matrix": [[-2, -3, -1], [0, 2, -1], [3, 0, -1]], "nearest_image_Å": 12.7, "means_over_directions_in_r²SCAN": {"optical_permittivity": 3.1, "static_permittivity": 10.1, "mean_longitudinal_optical_phonon_meV": 108}, "masses_of_one_band_and_valley_in_HSE06": {"electron": {"density_of_states": 0.38, "harmonic_mean": 0.38}, "hole": {"density_of_states": 2.1, "harmonic_mean": 0.9}}}, "run_times": ["HSE06 relaxation and search for lower electronic states in our DFT code, 3 runs (190 atoms): 23 to 25 s each on one H100.", "HSE06 in our DFT code: both charges' relaxations, the points of both curves, and the searches for lower electronic states (190 atoms): 160 s on one H100.", "HSE06 relaxation of the perfect supercell, and band edges in the primitive cell, in our DFT code (190 atoms): 22 s on one H200.", "HSE06 electron–phonon couplings with the band edges in our DFT code (190 atoms): 118 s on one H100.", "DD-r²SCAN in our DFT code: both charges' relaxations, the points of both curves, and the searches for lower electronic states (190 atoms): 180 s on one H100.", "DD-r²SCAN relaxation of the perfect supercell, and band edges in the primitive cell, in our DFT code (190 atoms): 14 s on one H200.", "HISS in our DFT code: both charges' relaxations, the points of both curves, and the searches for lower electronic states (190 atoms): 188 s on one H100.", "HISS relaxation of the perfect supercell, and band edges in the primitive cell, in our DFT code (190 atoms): 28 s on one H200.", "r²SCAN in our DFT code: both charges' relaxations, the points of both curves, and the searches for lower electronic states (190 atoms): 599 s on 32 vCPUs (AMD EPYC 9755).", "r²SCAN relaxation of the perfect supercell, and band edges in the primitive cell, in our DFT code (190 atoms): 12 s on 32 vCPUs (AMD EPYC)."]}